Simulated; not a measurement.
{"material": "amorphous SiO₂/largely crystalline HfO₂ with an oxide layer of 75% Ta and 25% Sc", "family": "dipole layers between amorphous silica and largely crystalline hafnia", "design": {"dopant": "Sc", "codopant": "Ta", "share": 75}, "added_cations_1e14_per_cm2": {"Sc": 1.81, "Ta": 5.44}, "method": "Learned potentials made this structure. NEP89 quenched the two films, and PET-MAD relaxed them, and then, with every mass set to 25 u, melted the middle of the stack at 5000 K, held it at 3200 K for 4.5 ps, cooled it to 1400 K in 9 ps and then to 100 K, and relaxed it. r²SCAN at 500 eV (PAW, Γ point, dipole correction) then relaxed it for up to 12 steps, towards 0.12 eV/Å. Atoms tagged 0 stayed where the potentials put them, and those tagged 2 moved as one body. The undoped stacks' and crystalline oxides' values were calculated beforehand in the DFT code, with the same PAW files. A threshold shift is the vacuum step of a blank, which is the same stack with a layer of HfO₂, less this stack's.", "check_against_measurements": "This method missed its check: for six elements, differences between mean shifts were 0.32 V off, where 0.25 was allowed and predicting no change gives 0.44. That supports a large change's direction, and not its size. The other quantities are unchecked. Measured with Sc alone, in other stacks: −0.05 V for a whole film of its oxide, with fixed charge taken out (Adachi et al., ECS Transactions 11(4), 157, 2007).", "limits": "There is no silicon channel, gate metal or fixed charge, and the layer was put at the interface by hand. The potentials have no explicit long-range electrostatics. PET-MAD's energies favour large dipoles more than r²SCAN's do, so it probably exaggerates differences between layers. The slab's free faces can set its gap. The melt's height is fixed by an assumed volume for each oxide, which the added thickness mostly repeats.", "note": "This is one small glass. Its step scatters from glass to glass by 0.6 to 1.2 V, depending on the layer, so only the mean of many is a prediction. A state's shares are as the DFT code divides it among the atoms, and another division would give other shares.", "zero_of_the_shifts": "The blank only adds HfO₂ to HfO₂, which should shift nothing, yet its vacuum step lies 0.26 ± 0.05 V from that of the stack with no layer, for an unknown cause. So the zero of these shifts is unsure by about that much, and those from the blank were mostly more negative than the measured ones. This layer's mean shift is negative from the blank and positive from the stack with no layer, so the calculation doesn't show which way it moves a threshold.", "threshold_shift_of_all_cells_V": {"mean": -0.075, "standard_error": 0.071, "cells": 124, "mean_from_the_stack_with_no_layer": 0.193}, "r2SCAN": {"vacuum_step_hafnia_less_silica_eV": -1.993, "slab_gap_eV": 3.447, "highest_filled_state_shares": {"O": 0.95, "Si": 0.03, "Hf": 0.0, "Ta": 0.01, "Sc": 0.0}, "lowest_empty_state_shares": {"O": 0.33, "Si": 0.0, "Hf": 0.06, "Ta": 0.61, "Sc": 0.0}, "threshold_shift_V": 0.474, "largest_force_left_eV_per_angstrom": 0.16, "dopants": {"Sc": {"effective_coordination_number": 5.33, "oxygen_bond_angstrom": 2.099, "share_of_its_oxygens_on_Si": 0.0, "share_of_its_oxygens_on_Hf": 0.83}, "Ta": {"effective_coordination_number": 5.04, "oxygen_bond_angstrom": 1.948, "share_of_its_oxygens_on_Si": 0.29, "share_of_its_oxygens_on_Hf": 0.57}}, "Si_O_Si_bridges": 43, "oxygens_on_one_Si": 10, "O_O_bonds": 0}, "structure_from_the_learned_potentials": {"cell_angstrom": [10.5, 10.5, 30.0], "elements": "O Si O Si O O O Si O O Si Si O O Si Si O Si O Si O O O O O O Si O O Si Si O Si O O O O O O O O O Si O Si Si Si Si O O O O O O O O Si Si O O O O Si Si O O Si O O O O Si O O Hf O Hf O O O O O O O Hf Hf O Hf O O O O O O O O O O O Hf O Hf O O O Hf Hf O Hf O Hf O O O O Hf O O O O O Hf Hf Hf O Hf O Hf O O O O O Hf Hf O Hf Hf Hf O Hf O Hf O O O O O Ta O O O O O O O O Sc Ta O O O O Ta O Ta Ta Sc Ta O", "tags": "10011010111001110001011000111001110010000001100101111000100010110011111012112111111111122212211122222221211122212221212122211111222121122221112211111111111111111111111111", "positions_angstrom": [[6.082, 1.781, 12.798], [8.084, 5.656, 6.88], [2.458, 1.23, 8.076], [0.667, 1.098, 12.371], [4.186, 6.453, 10.276], [4.621, 7.228, 5.785], [2.349, 3.023, 10.127], [8.967, 0.831, 7.464], [3.997, 8.488, 12.292], [2.405, 6.859, 13.665], [2.583, 3.339, 11.675], [7.81, 8.662, 7.082], [7.625, 8.585, 8.715], [8.25, 9.461, 13.368], [1.564, 6.199, 12.476], [6.685, 9.281, 9.866], [8.011, 5.58, 8.509], [2.859, 3.557, 6.047], [8.404, 7.239, 6.553], [9.678, 5.103, 14.24], [5.014, 1.647, 7.523], [8.399, 4.731, 13.303], [9.206, 4.311, 10.592], [6.356, 9.006, 6.45], [0.539, 3.223, 8.245], [4.599, 8.04, 8.249], [5.696, 2.764, 11.517], [8.166, 6.344, 11.045], [5.192, 6.455, 12.788], [5.016, 5.669, 6.199], [3.93, 6.607, 8.675], [6.084, 8.116, 10.753], [1.232, 7.381, 9.559], [2.317, 4.864, 12.008], [9.648, 1.973, 6.516], [4.716, 5.544, 7.777], [1.042, 0.606, 10.862], [10.43, 6.488, 9.233], [6.643, 5.344, 6.115], [5.637, 10.237, 9.038], [2.336, 6.854, 8.433], [2.965, 3.714, 7.659], [6.07, 1.26, 8.67], [6.66, 4.056, 11.548], [4.847, 7.382, 11.464], [10.417, 3.417, 6.726], [4.815, 8.59, 6.719], [8.658, 10.202, 11.963], [9.85, 0.458, 8.759], [9.676, 9.357, 11.029], [7.398, 10.327, 10.939], [1.502, 2.479, 12.539], [1.491, 7.139, 11.148], [3.967, 4.629, 5.452], [7.546, 1.38, 8.023], [0.984, 8.976, 9.324], [5.728, 1.862, 14.369], [3.644, 0.997, 6.934], [3.87, 9.921, 6.504], [9.304, 4.615, 6.495], [4.157, 3.074, 11.899], [1.226, 3.705, 5.744], [9.05, 5.758, 9.757], [8.074, 4.823, 11.725], [8.76, 9.914, 6.677], [3.258, 1.998, 5.688], [0.116, 10.144, 9.941], [3.186, 5.026, 18.814], [5.862, 2.138, 10.03], [0.153, 5.8, 13.14], [8.965, 1.075, 16.26], [2.073, 2.758, 8.611], [10.228, 9.92, 19.034], [3.226, 9.158, 22.726], [8.476, 3.834, 19.23], [5.041, 1.214, 17.174], [1.474, 8.044, 23.011], [6.484, 7.723, 18.904], [3.234, 2.387, 18.86], [4.973, 7.834, 20.924], [1.565, 0.022, 20.582], [8.411, 7.819, 20.75], [6.769, 2.388, 18.805], [5.002, 2.528, 20.795], [3.274, 1.125, 20.438], [3.156, 6.378, 20.428], [8.576, 3.406, 17.197], [10.225, 0.131, 24.114], [8.474, 4.229, 24.54], [4.972, 4.228, 24.548], [5.022, 10.426, 20.756], [8.476, 1.423, 24.489], [1.477, 9.483, 24.538], [3.467, 7.751, 18.898], [10.241, 4.796, 18.942], [1.455, 7.779, 20.666], [10.224, 9.159, 22.725], [8.473, 9.481, 24.54], [4.974, 6.671, 24.491], [3.226, 5.378, 24.116], [10.222, 1.381, 22.53], [3.226, 0.128, 24.117], [1.471, 6.673, 24.483], [1.505, 2.505, 20.862], [1.47, 1.424, 24.487], [10.237, 1.004, 20.379], [1.653, 9.086, 19.086], [4.43, 3.781, 17.015], [6.725, 0.129, 24.116], [3.227, 3.909, 22.725], [8.473, 2.793, 23.014], [8.507, 2.496, 20.808], [6.72, 3.91, 22.727], [3.226, 1.382, 22.534], [4.975, 9.48, 24.544], [10.34, 2.565, 16.545], [6.719, 6.632, 22.534], [1.146, 0.196, 13.635], [6.722, 9.16, 22.724], [8.412, 10.486, 20.539], [10.224, 6.631, 22.53], [8.473, 8.044, 23.014], [6.723, 5.378, 24.118], [4.973, 3.837, 19.136], [4.924, 5.279, 20.617], [7.216, 1.92, 16.775], [6.712, 4.895, 18.895], [1.459, 3.758, 19.229], [1.477, 4.231, 24.54], [3.226, 6.632, 22.533], [4.978, 1.422, 24.493], [6.568, 2.941, 15.229], [8.476, 6.67, 24.484], [6.745, 1.1, 20.408], [6.735, 6.344, 20.413], [10.226, 3.907, 22.725], [4.974, 8.042, 23.015], [1.476, 2.793, 23.013], [10.225, 5.379, 24.113], [10.412, 2.247, 18.757], [8.393, 8.947, 19.044], [8.442, 5.279, 20.685], [4.974, 2.792, 23.017], [6.723, 1.384, 22.533], [9.497, 1.064, 12.382], [1.782, 1.054, 16.259], [3.238, 9.131, 14.958], [8.326, 8.764, 16.626], [1.585, 9.828, 15.29], [3.426, 10.171, 18.888], [1.226, 6.318, 16.715], [1.51, 5.233, 20.673], [10.25, 3.771, 14.981], [0.137, 8.607, 14.99], [6.588, 10.15, 18.812], [1.755, 3.51, 17.049], [6.011, 8.278, 14.804], [2.967, 5.332, 16.753], [5.008, 8.998, 19.381], [9.32, 6.218, 15.406], [6.472, 0.496, 15.113], [9.77, 7.441, 18.431], [1.265, 8.953, 17.102], [7.43, 9.343, 15.058], [4.152, 1.973, 14.809], [3.553, 2.11, 16.678], [10.308, 7.44, 16.518], [10.2, 6.33, 20.374], [4.168, 7.504, 14.09], [4.119, 6.355, 15.58]]}, "structure_after_r2SCAN": {"cell_angstrom": [10.5, 10.5, 30.0], "elements": "O Si O Si O O O Si O O Si Si O O Si Si O Si O Si O O O O O O Si O O Si Si O Si O O O O O O O O O Si O Si Si Si Si O O O O O O O O Si Si O O O O Si Si O O Si O O O O Si O O Hf O Hf O O O O O O O Hf Hf O Hf O O O O O O O O O O O Hf O Hf O O O Hf Hf O Hf O Hf O O O O Hf O O O O O Hf Hf Hf O Hf O Hf O O O O O Hf Hf O Hf Hf Hf O Hf O Hf O O O O O Ta O O O O O O O O Sc Ta O O O O Ta O Ta Ta Sc Ta O", "tags": "10011010111001110001011000111001110010000001100101111000100010110011111012112111111111122212211122222221211122212221212122211111222121122221112211111111111111111111111111", "positions_angstrom": [[6.094, 1.839, 12.612], [8.084, 5.656, 6.88], [2.458, 1.23, 8.076], [0.65, 1.301, 12.138], [4.231, 6.43, 10.262], [4.621, 7.228, 5.785], [2.362, 3.154, 10.092], [8.967, 0.831, 7.464], [3.91, 8.46, 12.203], [2.564, 6.742, 13.838], [2.617, 3.468, 11.625], [7.81, 8.662, 7.082], [7.625, 8.585, 8.715], [8.361, 9.782, 13.265], [1.664, 6.29, 12.544], [6.699, 9.304, 9.844], [8.011, 5.58, 8.509], [2.859, 3.557, 6.047], [8.404, 7.239, 6.553], [9.623, 5.208, 14.111], [5.014, 1.647, 7.523], [8.305, 4.945, 13.224], [9.176, 4.377, 10.604], [6.356, 9.006, 6.45], [0.539, 3.223, 8.245], [4.599, 8.04, 8.249], [5.7, 2.872, 11.396], [8.152, 6.454, 10.965], [5.288, 6.561, 12.78], [5.016, 5.669, 6.199], [3.93, 6.607, 8.675], [6.081, 8.195, 10.78], [1.239, 7.383, 9.58], [2.406, 4.976, 12.017], [9.648, 1.973, 6.516], [4.716, 5.544, 7.777], [1.112, 0.77, 10.675], [10.43, 6.488, 9.233], [6.643, 5.344, 6.115], [5.637, 10.237, 9.038], [2.336, 6.854, 8.433], [2.965, 3.714, 7.659], [6.07, 1.26, 8.67], [6.602, 4.198, 11.444], [4.854, 7.394, 11.424], [10.417, 3.417, 6.726], [4.815, 8.59, 6.719], [8.707, 10.428, 11.815], [9.85, 0.458, 8.759], [9.772, 9.499, 11.05], [7.439, 10.411, 10.824], [1.501, 2.629, 12.46], [1.528, 7.2, 11.185], [3.967, 4.629, 5.452], [7.546, 1.38, 8.023], [0.984, 8.976, 9.324], [5.559, 1.972, 14.127], [3.644, 0.997, 6.934], [3.87, 9.921, 6.504], [9.304, 4.615, 6.495], [4.179, 3.173, 11.812], [1.226, 3.705, 5.744], [9.048, 5.795, 9.734], [8.008, 4.953, 11.656], [8.76, 9.914, 6.677], [3.258, 1.998, 5.688], [0.182, 10.198, 9.891], [3.041, 5.439, 18.227], [5.872, 2.221, 9.946], [0.21, 5.9, 13.129], [8.63, 0.984, 15.772], [2.073, 2.758, 8.611], [10.086, 10.412, 18.516], [3.069, 9.615, 22.186], [8.182, 4.291, 18.66], [4.747, 1.53, 16.868], [1.317, 8.501, 22.471], [6.348, 8.255, 18.376], [3.049, 2.828, 18.372], [4.828, 8.31, 20.369], [1.379, 0.443, 20.176], [8.214, 8.254, 20.262], [6.462, 2.893, 18.37], [4.794, 2.974, 20.297], [3.092, 1.571, 19.923], [2.996, 6.781, 19.868], [8.461, 3.299, 16.872], [10.068, 0.588, 23.574], [8.316, 4.686, 24.0], [4.815, 4.685, 24.007], [4.923, 10.866, 20.12], [8.319, 1.88, 23.949], [1.32, 9.94, 23.998], [3.326, 8.199, 18.396], [9.998, 5.1, 18.425], [1.356, 8.193, 20.25], [10.067, 9.616, 22.184], [8.316, 9.938, 24.0], [4.817, 7.128, 23.95], [3.069, 5.835, 23.576], [10.064, 1.838, 21.989], [3.069, 0.585, 23.576], [1.314, 7.13, 23.943], [1.342, 2.966, 20.333], [1.313, 1.881, 23.946], [10.114, 1.464, 19.883], [1.434, 9.49, 18.704], [4.218, 4.087, 16.441], [6.568, 0.586, 23.576], [3.07, 4.366, 22.185], [8.316, 3.25, 22.474], [8.36, 2.948, 20.218], [6.563, 4.367, 22.186], [3.069, 1.839, 21.994], [4.818, 9.937, 24.003], [10.205, 2.487, 16.137], [6.562, 7.089, 21.994], [1.044, 0.27, 13.314], [6.565, 9.617, 22.184], [8.272, 10.926, 20.065], [10.067, 7.088, 21.99], [8.316, 8.501, 22.474], [6.566, 5.835, 23.578], [4.768, 4.278, 18.585], [4.762, 5.724, 20.081], [6.919, 1.972, 16.537], [6.502, 5.407, 18.298], [1.302, 4.177, 18.61], [1.32, 4.688, 24.0], [3.068, 7.089, 21.992], [4.821, 1.88, 23.952], [6.356, 3.064, 15.002], [8.319, 7.127, 23.944], [6.612, 1.548, 19.897], [6.555, 6.814, 19.866], [10.068, 4.364, 22.185], [4.817, 8.499, 22.475], [1.319, 3.25, 22.472], [10.068, 5.836, 23.573], [10.52, 2.504, 18.193], [8.318, 9.382, 18.587], [8.215, 5.712, 20.159], [4.816, 3.249, 22.476], [6.566, 1.841, 21.992], [9.492, 1.348, 12.101], [1.567, 1.214, 15.834], [3.278, 9.341, 14.7], [8.408, 8.876, 16.378], [1.564, 9.927, 14.926], [3.166, 10.594, 18.436], [1.181, 6.551, 16.564], [1.356, 5.649, 20.08], [10.096, 3.771, 14.679], [0.209, 8.588, 14.608], [6.621, 10.713, 18.125], [1.612, 3.731, 16.475], [6.155, 8.582, 14.538], [2.864, 5.645, 16.049], [4.822, 9.426, 18.8], [9.286, 6.268, 15.318], [6.181, 0.62, 14.923], [9.85, 7.866, 18.201], [1.131, 9.228, 16.725], [7.54, 9.745, 14.914], [3.952, 2.107, 14.409], [3.296, 2.42, 16.223], [10.261, 7.638, 16.239], [10.038, 6.657, 19.902], [4.388, 7.734, 14.052], [4.353, 6.829, 15.675]]}, "run_times": ["melt and quench of 2 cells with the learned potential PET-MAD, 64 runs (170 atoms): 2,195 to 5,505 s each on 4 vCPUs (AMD EPYC, Intel Xeon).", "r²SCAN relaxation, 126 runs (170 atoms): 146 to 971 s each on 16 vCPUs (AMD EPYC, Intel Xeon).", "HSE06 single point, 4 runs (170 atoms): 446 to 531 s each on 16 vCPUs (AMD EPYC)."]}